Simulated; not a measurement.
{"formula": "ZrIrGe", "space_group": "Pnma", "property": "orbital make-up of the electronic states", "method": {"name": "r²SCAN, with Löwdin's projections of the states", "program": "our DFT code", "known_error": "In our tests on 61 crystals, our DFT code and VASP agreed within 0.05 eV on a centre and 1 point on a share nine times in ten, but another choice of orbitals often changes a share by 10 to 60% of itself, and typically moves a centre by 0.1 eV, or by 0.3 for an early metal's d and 0.7 for a metal's p."}, "notes": ["Our DFT code projects the states on free atoms' orbitals, made orthogonal by Löwdin's method, and our own script averages over energy, so counts and shares are approximate.", "A shell's centre is the mean energy of the middle 80% of its filled states, over all its element's atoms, and its marks are the means around their 10% and 90% points. Its count includes its share of the bonds, so a formally empty shell has one too.", "Energies are from the Fermi level, and states are counted down to −12 eV, or −17 for Zr 4d, Ge 4s and Ge 4p. A shell may have gaps between its marks, so its centre is a mean and needn't be a level. Weight in a distant band can pull a mark far out, and the centre too.", "Densities of states are of both spins, and are converged to about 5%, except beside narrow peaks and in dips. Those at the Fermi level are averaged over about 0.1 eV, so beside a steep edge they take in its tail.", "The rest of the states lies in shells that aren't named, such as most elements' outer s, or in no orbital, as between the atoms. Most metals' empty p shells aren't projected on, so their neighbours' counts and shares take in part of that weight.", "These states are calculated without spin–orbit coupling, which would split Ir 5d."], "caution": "The crystal's structure or ground state is in some doubt; see the notes after the results.", "structure": {"cell": {"a": 6.605, "b": 4.043, "c": 7.538}, "sites": [["Zr", "4c", 0.0197, 0.25, 0.1877], ["Ir", "4c", 0.1503, 0.25, 0.5651], ["Ge", "4c", 0.2702, 0.25, 0.8829]], "relaxed_in": "r²SCAN", "starting_structure": "a calculated one from the Materials Project"}, "values": {"filled_shells": {"Zr 4d": {"electrons_per_atom": 3.1, "centre_eV": -2.66, "lower_mark_eV": -6.9, "upper_mark_eV": -0.4}, "Ir 5d": {"electrons_per_atom": 8.0, "centre_eV": -3.33, "lower_mark_eV": -5.5, "upper_mark_eV": -1.4}, "Ge 4s": {"electrons_per_atom": 1.3, "centre_eV": -9.95, "lower_mark_eV": -11.0, "upper_mark_eV": -5.1}, "Ge 4p": {"electrons_per_atom": 3.0, "centre_eV": -4.12, "lower_mark_eV": -6.4, "upper_mark_eV": -1.2}}, "states_at_the_fermi_level_per_eV_per_atom": 0.58, "mean_states_per_eV_per_atom_in_ranges_from_the_fermi_level": {"−1.5 to 0 eV": 0.52, "−0.3 to 0 eV": 0.53, "0 to 0.3 eV": 0.54, "0 to 1.5 eV": 0.45}, "shares_at_the_fermi_level_percent": {"Zr 4d": 49, "Ir 5d": 33, "Ge 4p": 12, "Ge 4s": 1, "the rest": 5}, "states_at_the_fermi_level_per_eV_per_atom_of_its_element": {"Zr 4d": 0.85, "Ir 5d": 0.58, "Ge 4s": 0.014, "Ge 4p": 0.21}}, "ground_state": {"method": "r²SCAN", "program": "our DFT code", "energy_above_hull_meV_per_atom": 0, "magnetic_order": "none"}, "notes_on_the_results": {"notes": ["Within 1.5 eV of the Fermi level the density of states, per eV and atom and averaged over about 0.1 eV, is highest (0.84) at the lower end of that range. Within 1.5 eV of the Fermi level it is lowest (0.092) at +0.75 eV.", "The remaining notes are on the crystal's structure and ground state.", "Learned potentials relaxed some other structures of this formula and put them higher, and DFT didn't calculate them, so one may still be lower."]}, "run_times": {"this_property": ["Our DFT code, r²SCAN single point with density of states (12 atoms, 270 k-points, 1,440-point k-mesh for the density of states): 27 s on 16 vCPUs (AMD EPYC)."]}}